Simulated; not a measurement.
{"formula": "Ni2MnSbO6", "space_group": "P1", "property": "effective masses", "method": {"name": "r²SCAN+U without spin–orbit coupling or phonons, as the bare bands' conductivity masses, averaged over each edge's carriers at 300 K", "program": "The DFT code and BoltzTraP2 26.3.1"}, "notes": ["A carrier's mass is the harmonic mean over directions.", "The distance to the next band is the least at one k-point, among the states within 0.1 eV of the edge.", "A density-of-states mass is that of one band with both spins which would hold as many carriers.", "The moments are held in their order, which a real crystal may have lost at 300 K. Another order, even of nearly the same energy, can halve or double a heavy mass.", "These masses can depend strongly on the U, and with the same U two codes differed by a quarter in one of our tests. Real carriers in such a crystal may hop as small polarons, which are left out.", "Coordinates of k are in the reciprocal axes of the conventional cell.", "The remaining notes are on the crystal's structure and ground state.", "In our tests on oxides, the gap in r²SCAN with a U missed measured ones by 0.5 eV on average, and was about as often too wide as too narrow.", "r²SCAN+U can choose the wrong magnetic order, or give one to a crystal that really has none."], "caution": "Some of these results are doubtful; see the notes after them.", "values": {"electron_mass_mₑ": 4.0, "electron_masses_by_direction_mₑ": {"at 14° from c": 2.1, "at 8° from [11−1]": 4.2, "at 21° from the normal to the ac plane": 26}, "electron_density_of_states_mass_mₑ": 5.0, "effective_density_of_conduction_states_at_300_K_per_cm3": 2.8e+20, "conduction_bottom_at": "near k = (0.38, 0.21, 0.5)", "distance_to_the_next_conduction_band_of_its_spin_eV": 2.44, "distance_to_the_conduction_bottom_of_the_other_spin_eV": 1.54, "hole_mass_mₑ": 3.7, "hole_masses_by_direction_mₑ": {"at 21° from [1−10]": 2.2, "at 5° from [11−1]": 4.9, "at 22° from c": 6.4}, "hole_density_of_states_mass_mₑ": 2.5, "effective_density_of_valence_states_at_300_K_per_cm3": 9.8e+19, "valence_top_at": "Γ", "distance_to_the_next_valence_band_of_its_spin_eV": 0.45, "distance_to_the_valence_top_of_the_other_spin_eV": 0.47}, "structure": {"cell": {"a": 5.043, "b": 5.126, "c": 5.401, "alpha": 62.68, "beta": 89.71, "gamma": 61.68}, "sites": [["Ni", "1a", 0, 0, 0], ["Ni", "1a", 0.4916, 0.0123, 0.4902], ["Mn", "1a", 0.2902, 0.4225, 0.884], ["Sb", "1a", 0.7953, 0.4123, 0.3935], ["O", "1a", 0.0828, 0.2347, 0.1799], ["O", "1a", 0.1891, 0.2351, 0.6849], ["O", "1a", 0.4075, 0.5149, 0.177], ["O", "1a", 0.5758, 0.5197, 0.6834], ["O", "1a", 0.7077, 0.8798, 0.2036], ["O", "1a", 0.8881, 0.9364, 0.6721]], "relaxed_in": "r²SCAN+U (U = 2.4 eV on Ni and 1.7 eV on Mn)", "starting_structure": "a calculated one from the Alexandria database"}, "ground_state": {"method": "r²SCAN+U", "program": "dft", "energy_above_hull_meV_per_atom": 34, "magnetic_order": "ferrimagnetic"}, "notes_on_the_results": {"notes": ["The gap of these bands, 1.09 eV, is well under HSE06's, 2.44, but HSE06 can overstate the gaps of such compounds, so either may be the nearer."], "on_the_method": {"known_error": "We have no test on magnets or on bands as narrow as its electrons' and holes', whose masses depend strongly on the functional and the U, and whose real carriers often hop as small polarons."}}, "run_times": {"this_property": ["r²SCAN+U single point with band energies, 6 runs (10 atoms, 392 k-points, spin-polarised): from 24 s (bands at 1 k-point) to 46 s (bands at 320 k-points) on 16 vCPUs (AMD EPYC), summing to 3.6 min.", "BoltzTraP2, band interpolation and Boltzmann transport (10 atoms, 4 bands, 571 irreducible k-points): 20 s on 4 vCPUs (AMD EPYC).", "Together these used 60 vCPU-minutes."]}}